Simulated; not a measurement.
{"formula": "La3AuSiSe7", "space_group": "P6_3", "property": "band gap under pressure", "method": {"name": "r²SCAN+rVV10, from cells of slightly less and more volume with the shape and atoms relaxed, at 0 K", "program": "dft", "known_error": "In our tests of r²SCAN on nine mostly stiff crystals without moments, the gap's dE/d ln V was on average 1.0 eV from the measured one and its dE/dP 7 meV per GPa, though a soft crystal's error per GPa can be many times that."}, "notes": ["The slopes leave out spin–orbit coupling, which can change them.", "The remaining notes are on the crystal's structure and ground state.", "The gap in r²SCAN+rVV10 is typically 20 to 30% too narrow, by our tests."], "caution": "Some of these results are doubtful; see the notes after them.", "structure": {"cell": {"a": 10.784, "c": 6.115}, "sites": [["La", "6c", 0.1262, 0.3567, 0], ["Au", "2a", 0, 0, 0.4749], ["Si", "2b", "1/3", "2/3", 0.5894], ["Se", "2b", "1/3", "2/3", 0.2213], ["Se", "6c", 0.0935, 0.2671, 0.4873], ["Se", "6c", 0.1098, 0.5851, 0.7333]], "relaxed_in": "r²SCAN+rVV10", "starting_structure": "a guess, made by putting other elements into another crystal's structure, and relaxing or resizing it with learned potentials"}, "values": {"gap_slope_with_pressure_meV_per_GPa": -21.2, "gap_slope_with_log_volume_eV": 1.28, "least_direct_gap_slope_with_log_volume_eV": 0.59, "hydrostatic_bulk_modulus_GPa": 60.5}, "ground_state": {"method": "r²SCAN+rVV10", "program": "dft", "energy_above_hull_meV_per_atom": 0, "band_gap_eV": 1.79, "band_gap_with_spin_orbit_eV": 1.72, "magnetic_order": "none"}, "notes_on_the_results": {"notes": ["With 2% less and more volume (steps of 0.02 in ln V), and the shape and atoms relaxed, the pressure changes by +1.26 and −1.16 GPa, which is a bulk modulus of 60.5 GPa. Each 1% of volume changes a by 0.34% and c by 0.31%.", "The r²SCAN+rVV10 gap changes by −27 meV when squeezed and by +25 meV when stretched, so dE/d ln V is 1.28 eV and dE/dP is −21.2 meV per GPa.", "The least direct gap changes by −12 meV when squeezed and by +11 meV when stretched, so its dE/d ln V is 0.59 eV and its dE/dP is −9.7 meV per GPa.", "A slope of under 1 eV in the volume is within the method's error, so even its sign is unsure."]}, "run_times": {"this_property": ["r²SCAN+rVV10 relaxation in a fixed cell, 5 runs (24 atoms, 96 k-points): from 48 s (3 steps) to 76 s (5 steps) on 16 vCPUs (Intel Xeon), summing to 5.3 min.", "r²SCAN+rVV10 single point with band energies, 3 runs (24 atoms, 36 k-points, bands at 36 k-points): 60 to 84 s each on 16 vCPUs (Intel Xeon), summing to 3.6 min.", "Together these used 2.4 vCPU-hours."]}}